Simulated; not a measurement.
{"formula": "Ni2Pt3O8", "space_group": "C2/m", "property": "orbital make-up of the electronic states", "method": {"name": "r²SCAN+U (U = 2.4 eV on Ni), with Löwdin's projections of the states", "program": "our DFT code", "known_error": "In our tests on eleven compounds of Cr to Ni, VASP's U, which acts on other orbitals than our DFT code's, gave the d states 1 to 9 points more of the valence edge, in one made the lowest empty state another band's, and moved the d states' centre up by up to 0.4 eV and the anion's p down by up to 0.6 in the five where those were compared, while another choice of orbitals often changes a share by 10 to 60% of itself."}, "notes": ["Our DFT code projects the states on free atoms' orbitals, made orthogonal by Löwdin's method, and our own script averages over energy, so counts and shares are approximate.", "A shell's centre is the mean energy of the middle 80% of its filled states, over all its element's atoms, and its marks are the means around their 10% and 90% points. Its count includes its share of the bonds, so a formally empty shell has one too.", "What a shell has below the lowest energy that is counted, as in the 2s bands of N, O and F, is left out, so its count can be short.", "Energies are from the valence-band top, and states are counted down to −12 eV. A shell may have gaps between its marks, so its centre is a mean and needn't be a level. Weight in a distant band can pull a mark far out, and the centre too.", "The U lowers the filled states of the shell that it acts on and raises the empty ones, so these figures depend on its size.", "The shares of the highest filled and the lowest empty state are means over any states that are degenerate with them. Those within 0.3 eV can differ, since a flatter band nearby can outweigh that state.", "The rest of the states lies in shells that aren't named, such as most elements' outer s, or in no orbital, as between the atoms. Most metals' empty p shells aren't projected on, so their neighbours' counts and shares take in part of that weight.", "These states are calculated without spin–orbit coupling, which would split Pt 5d.", "The remaining notes are on the crystal's structure and ground state.", "In our tests on oxides of divalent Mn or Ni, the gap in r²SCAN with a U was mostly too narrow, by up to 1.8 eV.", "r²SCAN+U can choose the wrong magnetic order, or give one to a crystal that really has none."], "values": {"filled_shells": {"Ni 3d": {"electrons_per_atom": 8.2, "centre_eV": -3.77, "lower_mark_eV": -6.3, "upper_mark_eV": -2.1}, "Pt 5d": {"electrons_per_atom": 7.6, "centre_eV": -4.12, "lower_mark_eV": -7.6, "upper_mark_eV": -1.0}, "O 2p": {"electrons_per_atom": 4.9, "centre_eV": -4.43, "lower_mark_eV": -7.4, "upper_mark_eV": -1.2}}, "shares_within_0.3_eV_of_the_valence_band_top_percent": {"O 2p": 56, "Pt 5d": 36, "Ni 3d": 4, "the rest": 3}, "shares_within_0.3_eV_of_the_conduction_band_bottom_percent": {"Pt 5d": 44, "O 2p": 29, "Ni 3d": 11, "the rest": 16}, "shares_of_the_highest_filled_state_percent": {"O 2p": 58, "Pt 5d": 34, "Ni 3d": 5, "the rest": 3}, "shares_of_the_lowest_empty_state_percent": {"Pt 5d": 47, "O 2p": 29, "Ni 3d": 5, "the rest": 19}}, "structure": {"cell": {"a": 9.309, "b": 6.033, "c": 5.273, "beta": 97.77}, "sites": [["Ni", "4i", 0.2978, 0, 0.9421], ["Pt", "2a", 0, 0, 0], ["Pt", "4h", 0, 0.2523, 0.5], ["O", "4i", 0.1078, 0, 0.355], ["O", "4i", 0.3894, 0, 0.6299], ["O", "8j", 0.1238, 0.2312, 0.8494]], "relaxed_in": "r²SCAN+U (U = 2.4 eV on Ni)", "starting_structure": "a calculated one from the Alexandria database"}, "ground_state": {"method": "r²SCAN+U", "program": "our DFT code", "energy_above_hull_meV_per_atom": 52, "magnetic_order": "antiferromagnetic"}, "run_times": {"this_property": ["Our DFT code, r²SCAN+U single point with density of states (13 atoms, 5×5×5 k-mesh, 11×11×11 k-mesh for the density of states, spin-polarised): 97 s on 16 vCPUs (AMD EPYC)."]}}